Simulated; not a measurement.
{"formula": "CdS", "space_group": "P6_3mc", "property": "a calculation that gave no result", "of": {"calculation": "a search for hops corrected by DFT", "settings": {"ion": "S", "by": "vacancy", "directions": 1}}, "method": {"name": "a search for hops corrected by DFT, for the crystal as relaxed in r²SCAN+rVV10", "program": "UPET 0.3.1, and the DFT code"}, "notes": ["The remaining notes are on the crystal's structure and ground state.", "The gap in r²SCAN+rVV10 is typically 20 to 30% too narrow, by our tests."], "structure": {"cell": {"a": 4.146, "c": 6.731}, "sites": [["Cd", "2b", "1/3", "2/3", 0], ["S", "2b", "1/3", "2/3", 0.3773]], "relaxed_in": "r²SCAN+rVV10", "starting_structure": "a measured one from the Crystallography Open Database"}, "ground_state": {"method": "r²SCAN+rVV10", "program": "dft", "energy_above_hull_meV_per_atom": 0, "magnetic_order": "none"}, "notes_on_the_results": {"notes": ["No barrier is given for S by vacancies, since DFT moves the vacancy's atoms so far from the learned potential's places that it may be another one. The search ran in the learned potential PET-MAD, in a supercell of 48 atoms that repeats every 10.7 Å, with the crystal's lattice held. The vacancy is made by removing S²⁻, against a uniform background charge. Energies are counted from the vacancy's lowest form, and the potential's values, in the same supercell, are in brackets. Those come from structures that the potential relaxed and DFT didn't. The hop calculated in r²SCAN+rVV10 is one of 4.15 Å along a, with its saddle at 1.04 eV (2.06). DFT's steps broke off before they had settled the saddle at 1.04 eV, so that energy is only the last step's, and is no result. The potential's own energies, on structures that it relaxed and DFT didn't, give 2.06 eV in this supercell. Taken as they stand, DFT's give a path in the ab plane at 1.04 eV. That figure comes from a run that broke down, so it is no result. The potential's own figures are also in doubt, since the top of a hop that may decide the barrier changes from 2.06 to 0.11 eV between supercells of 48 and 192 atoms. So large a fall of the potential's barrier probably isn't an effect of the cell's size. In 16 of 18 such falls that we tested, the saddle had slid off as it was relaxed again in the larger cell. Within one search, any second potential only recalculates the energies, with no atom moved, and its figures aren't given here."]}, "run_times": {"this_calculation": ["The learned potential PET-MAD, relaxations and nudged elastic bands for a vacancy's hops (47 atoms, at least 3 paths, minima and saddles relaxed again with 191 atoms): 9.1 min on 16 vCPUs (AMD EPYC).", "The learned potential PET-MAD, finite-difference Hessian to precondition DFT's steps, 2 runs (47 atoms): 37 s each on 4 vCPUs (AMD EPYC).", "r²SCAN+rVV10 single point, 20 runs (47 atoms, 1 k-point, charged cell): 75 s to 2.5 min each on 4 vCPUs, summing to 35 min.", "Together these used 4.9 vCPU-hours."]}}